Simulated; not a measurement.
{"formula": "YGeS", "space_group": "I4/mmm", "property": "electric field gradients and quadrupole couplings", "method": {"name": "r²SCAN", "program": "dft", "known_error": "In our tests on 74 crystals, 83 quadrupole couplings of various elements lay typically 10% from the measured ones, and within 25% four times in five, though small ones can be far off."}, "notes": ["The gradients are for atoms at rest. Vzz is the tensor's principal value of largest size. A coupling is the size of eQVzz/h, for the isotope's tabulated quadrupole moment Q (Stone, IAEA, INDC(NDS)-0833, 2021)."], "caution": "Some of these results are doubtful; see the notes after them.", "values": {"sites": {"Y": {"Vzz_1e21_V_per_m2": 2.59, "asymmetry": 0.0}, "Ge": {"Vzz_1e21_V_per_m2": -14.2, "asymmetry": 0.32, "isotope": "73Ge", "quadrupole_coupling_size_MHz": 67.4, "highest_NQR_line_MHz": 11.1}, "S": {"Vzz_1e21_V_per_m2": -2.48, "asymmetry": 0.0, "Vzz_axis": "along c (towards a neighbouring Y)", "isotope": "33S", "quadrupole_coupling_size_MHz": 4.16, "highest_NQR_line_MHz": 2.08}}}, "structure": {"cell": {"a": 3.768, "c": 17.713}, "sites": [["Y", "4e", 0, 0, 0.1487], ["Ge", "4c", 0, 0.5, 0], ["S", "4e", 0, 0, 0.3112]], "relaxed_in": "r²SCAN", "starting_structure": "a calculated one from the Alexandria database"}, "ground_state": {"method": "r²SCAN", "program": "dft", "energy_above_hull_meV_per_atom": 74, "magnetic_order": "none"}, "notes_on_the_results": {"notes": ["By Löwdin's projections, S's p orbital along the axis of Vzz holds 1.63 electrons, and the two across it 1.57 each on average. These counts move charge from anions to cations, so they compare only between sites with like neighbours, and to about 0.03 electron. In our tests an imbalance of under 0.2 electron followed the gradient poorly.", "At Y and Ge, a coarser mesh of k-points may change the gradient by up to a quarter, or by 0.04 × 10²¹ V/m² where it is small."]}, "run_times": {"this_property": ["r²SCAN single point with electric field gradients (6 atoms, 3,456 k-points): 10 s on 16 vCPUs (AMD EPYC).", "r²SCAN single point with electric field gradients (6 atoms, 1,600 k-points): 26 s on 4 vCPUs (Intel Xeon).", "r²SCAN single point (6 atoms, 800 k-points): 15 s on 4 vCPUs (Intel Xeon).", "Together these used 5.4 vCPU-minutes."]}}